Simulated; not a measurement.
{"material": "amorphous SnO₂ on monolayer WS₂", "family": "amorphous insulators on monolayer channels", "design": {"channel": "WS2", "host": "Sn", "guest": null, "share": 0.3, "nitrogen": 0}, "what": "one periodic stack of amorphous SnO₂ and monolayer WS₂, with two interfaces", "formula": "Sn40W12H8O84S24", "method": "A stack is periodic, with one perfect trigonal prismatic sheet of 12 formula units between the two faces of a film of the insulator. The film was melted and quenched alone by the learned potential PET-MAD, with every mass set to 25 u, and four hydrogens on each face, which extra anions balance (two H₂O in an oxide). Restraints kept it within 21 Å, the anions apart, and each hydrogen on an anion near its face. That potential, with D3's dispersion, laid the sheet on the film and set the stack's height. Then r²SCAN+rVV10 relaxed its atoms for up to about eight steps at Γ, and r²SCAN at one other k-point lined up the sheet and the film's middle by the potentials at their atoms. The insulator's edges are medians over 6 cells of the glass alone, which PET-MAD quenched and r²SCAN relaxed. They are from PBE0 with 1/ε∞ of exact exchange, in one snapshot of PET-MAD's zero-point and 300 K vibrations. The sheet is cut from the 2H crystal, as r²SCAN+rVV10 relaxes that. Its edges are the free sheet's in HSE06, each moved as spin–orbit coupling moves r²SCAN's. The code is our DFT code, but for the crystal, the spin–orbit shifts and the glass's ε∞, which are VASP's.", "check_against_measurements": {"summary": "This method failed its check, against 20 barriers for holes by photoemission on MoS₂ and WS₂ of one or more layers. A change of insulator was 1.31 eV off (root mean square), where 0.5 was allowed and predicting no change gives 1.28. The values were 1.0 eV off, and the worst, one each of TiO₂ and ZnO, 2.5 eV. Three changes of channel on silica were 0.95 eV off, against 0.57. Six conduction edges by internal photoemission were from 0.4 eV too low to 1.4 eV too high. These figures are from before hydrogen was tethered to the anions in the melt. The channel's gap, which the barrier for electrons subtracts, is unchecked, as are the density, the permittivity and the bonds.", "properties": {}}, "caveats": ["The barriers rest on the dipoles of the film's faces, which the potential and the assumed amount of hydrogen set, and the standard errors leave that out. The potential feels no long-range field, and nothing keeps a film unpolarised. So a stack's barriers are for the film's middle, between faces whose own can differ by 2 eV. An insulator that is grown on a sheet may meet it quite differently, and its screening of the sheet's gap isn't included.", "A stack has a gap if r²SCAN gives it over 0.3 eV at its one k-point. The others are averaged in, and the mean is unsound if they are the majority.", "By our own rule, a cell is partly crystallised if its cations' strongest Bragg peak is over half a perfect crystal's. Glassy ones have 0.15 to 0.4 of it, and some lie between.", "The hybrid's gaps of these glasses can miss those of real films by about 2 eV either way. Silica's is 9.9 eV against a measured 8.9 (Afanas'ev and Stesmans, 2000).", "The quick quench leaves defects in some films, such as molecules of water, or silicon with under four anions."], "this_stack": {"electron_barrier_ev": -2.195, "hole_barrier_ev": 2.994, "r2scan_gap_at_one_k_point_ev": 0.444}, "mean_of_all_stacks": {"electron_barrier_ev": -2.174, "hole_barrier_ev": 2.972, "percent_with_a_gap": 56.25}, "partly_crystallised": false, "strongest_bragg_peak_of_the_cations": 0.203, "closest_pair_across_without_hydrogen": {"atoms": "S–O", "angstrom": 2.88}, "hydrogens_on_no_anion": 0, "oxygens_with_two_or_more_hydrogens": 1, "quench_ps": 16.2, "structure_from_learned_potential": {"lattice_angstrom": [[10.97, 0.0, 0.0], [-5.485, 9.5, 0.0], [0.0, 0.0, 26.127]], "sites_fractional": [["W", 0.1839, 0.6869, 0.0508], ["S", 0.8496, 0.3539, 0.9918], ["S", 0.8509, 0.3547, 0.1113], ["W", 0.3515, 0.0207, 0.0509], ["S", 0.0169, 0.6872, 0.9916], ["S", 0.0178, 0.6883, 0.1109], ["W", 0.1829, 0.1863, 0.0505], ["S", 0.8502, 0.8538, 0.9914], ["S", 0.8509, 0.8537, 0.1113], ["W", 0.3497, 0.5206, 0.0505], ["S", 0.0163, 0.1864, 0.9911], ["S", 0.0178, 0.1871, 0.1108], ["W", 0.5165, 0.853, 0.051], ["S", 0.1833, 0.5204, 0.9909], ["S", 0.1841, 0.5207, 0.1106], ["W", 0.5176, 0.3544, 0.0515], ["S", 0.1842, 0.02, 0.9909], ["S", 0.1852, 0.0207, 0.1096], ["W", 0.684, 0.6872, 0.0512], ["S", 0.351, 0.3532, 0.991], ["S", 0.3483, 0.3537, 0.1098], ["W", 0.8503, 0.0201, 0.0514], ["S", 0.5174, 0.6872, 0.991], ["S", 0.5163, 0.6861, 0.1107], ["W", 0.6844, 0.1873, 0.0519], ["S", 0.3505, 0.8543, 0.9913], ["S", 0.35, 0.8533, 0.1106], ["W", 0.8502, 0.5208, 0.0515], ["S", 0.52, 0.1891, 0.9926], ["S", 0.5172, 0.1881, 0.111], ["W", 0.0169, 0.8542, 0.051], ["S", 0.6836, 0.5203, 0.9917], ["S", 0.6834, 0.521, 0.1114], ["W", 0.0171, 0.3536, 0.051], ["S", 0.6832, 0.0206, 0.9918], ["S", 0.6825, 0.0191, 0.1113], ["Sn", 0.0964, 0.1746, 0.6309], ["Sn", 0.2731, 0.2014, 0.352], ["O", 0.536, 0.5518, 0.3258], ["Sn", 0.9384, 0.4429, 0.4882], ["O", 0.9877, 0.9628, 0.7849], ["O", 0.7458, 0.6112, 0.5042], ["O", 0.5779, 0.1079, 0.5747], ["Sn", 0.4149, 0.7762, 0.6944], ["O", 0.3091, 0.0551, 0.7841], ["Sn", 0.7662, 0.8769, 0.7675], ["O", 0.7826, 0.8171, 0.6915], ["Sn", 0.1197, 0.7471, 0.572], ["O", 0.7902, 0.0696, 0.768], ["Sn", 0.6558, 0.0305, 0.5128], ["O", 0.1066, 0.228, 0.7781], ["Sn", 0.3171, 0.6415, 0.5114], ["O", 0.6101, 0.6345, 0.4299], ["O", 0.0231, 0.6303, 0.8177], ["O", 0.4954, 0.9802, 0.8138], ["O", 0.6509, 0.2782, 0.7602], ["O", 0.406, 0.7182, 0.354], ["O", 0.796, 0.5765, 0.3529], ["O", 0.3591, 0.5858, 0.2387], ["Sn", 0.6483, 0.7324, 0.504], ["Sn", 0.3105, 0.1595, 0.2329], ["O", 0.3485, 0.7841, 0.8787], ["O", 0.5161, 0.8211, 0.5126], ["O", 0.798, 0.239, 0.6782], ["O", 0.7945, 0.7055, 0.7777], ["O", 0.8483, 0.1022, 0.3756], ["O", 0.3029, 0.3023, 0.2847], ["Sn", 0.776, 0.5786, 0.5791], ["O", 0.7725, 0.0463, 0.5759], ["O", 0.4237, 0.124, 0.8941], ["O", 0.2243, 0.7584, 0.501], ["Sn", 0.1457, 0.3377, 0.4496], ["O", 0.2806, 0.0429, 0.4636], ["O", 0.2641, 0.2913, 0.4982], ["Sn", 0.4353, 0.5715, 0.3854], ["Sn", 0.42, 0.375, 0.5487], ["O", 0.118, 0.0778, 0.2068], ["O", 0.453, 0.261, 0.3869], ["O", 0.2942, 0.369, 0.6135], ["O", 0.0277, 0.0643, 0.5694], ["Sn", 0.4148, 0.0773, 0.6191], ["Sn", 0.987, 0.7886, 0.8142], ["O", 0.9491, 0.5623, 0.5498], ["Sn", 0.7466, 0.9006, 0.6285], ["O", 0.6808, 0.1627, 0.3279], ["Sn", 0.765, 0.6941, 0.3044], ["O", 0.6623, 0.8393, 0.8416], ["O", 0.022, 0.3244, 0.6018], ["O", 0.2926, 0.0634, 0.3023], ["O", 0.1275, 0.8997, 0.8686], ["O", 0.4517, 0.9846, 0.6894], ["O", 0.6639, 0.5216, 0.6944], ["Sn", 0.1917, 0.4881, 0.6354], ["O", 0.3602, 0.0162, 0.2062], ["O", 0.2433, 0.6381, 0.5826], ["O", 0.9271, 0.8078, 0.4262], ["O", 0.4671, 0.3404, 0.207], ["O", 0.852, 0.674, 0.8838], ["O", 0.7567, 0.3951, 0.6138], ["O", 0.2444, 0.8001, 0.2709], ["O", 0.5992, 0.0935, 0.4465], ["O", 0.1926, 0.643, 0.6774], ["Sn", 0.1278, 0.874, 0.3212], ["Sn", 0.0907, 0.6231, 0.7481], ["O", 0.5573, 0.7972, 0.7502], ["O", 0.5472, 0.3355, 0.5073], ["O", 0.1191, 0.4475, 0.5071], ["Sn", 0.2563, 0.4302, 0.7608], ["O", 0.9643, 0.3434, 0.4255], ["Sn", 0.7673, 0.2302, 0.3949], ["Sn", 0.3953, 0.7467, 0.2816], ["Sn", 0.9386, 0.2231, 0.7289], ["O", 0.9003, 0.5296, 0.711], ["Sn", 0.1207, 0.8168, 0.4502], ["Sn", 0.158, 0.0777, 0.5159], ["O", 0.359, 0.3266, 0.7374], ["O", 0.5732, 0.9111, 0.2619], ["O", 0.4956, 0.2449, 0.6675], ["O", 0.5423, 0.8236, 0.6359], ["Sn", 0.4684, 0.4885, 0.2527], ["Sn", 0.9013, 0.9695, 0.4077], ["O", 0.6683, 0.6356, 0.2381], ["O", 0.3695, 0.5506, 0.8168], ["O", 0.0653, 0.8612, 0.5208], ["O", 0.3067, 0.5591, 0.4414], ["Sn", 0.7371, 0.0178, 0.3081], ["O", 0.9639, 0.7937, 0.2783], ["Sn", 0.4891, 0.2006, 0.4523], ["O", 0.7657, 0.8584, 0.3417], ["O", 0.8088, 0.2548, 0.52], ["O", 0.9365, 0.7109, 0.6248], ["Sn", 0.4603, 0.4229, 0.6718], ["O", 0.3717, 0.554, 0.6906], ["O", 0.0475, 0.119, 0.4552], ["Sn", 0.4464, 0.7583, 0.8185], ["O", 0.2557, 0.36, 0.384], ["Sn", 0.8702, 0.6971, 0.7012], ["O", 0.5674, 0.481, 0.6018], ["O", 0.0646, 0.4291, 0.7602], ["O", 0.1255, 0.323, 0.6877], ["O", 0.0629, 0.7978, 0.7355], ["O", 0.8859, 0.0886, 0.255], ["O", 0.1964, 0.8252, 0.3816], ["O", 0.1795, 0.085, 0.6753], ["O", 0.0827, 0.0261, 0.3599], ["Sn", 0.4942, 0.0904, 0.7546], ["Sn", 0.7129, 0.3644, 0.6916], ["Sn", 0.777, 0.5852, 0.4267], ["O", 0.97, 0.6056, 0.4449], ["O", 0.3029, 0.7434, 0.7626], ["O", 0.7579, 0.9296, 0.4701], ["Sn", 0.8094, 0.2438, 0.5986], ["O", 0.4538, 0.5692, 0.528], ["Sn", 0.3218, 0.9437, 0.8571], ["O", 0.726, 0.3689, 0.4337], ["O", 0.2561, 0.8885, 0.6163], ["O", 0.3245, 0.1608, 0.5717], ["O", 0.9062, 0.0764, 0.6663], ["Sn", 0.1762, 0.1037, 0.75], ["O", 0.7403, 0.7645, 0.5754], ["H", 0.0559, 0.0881, 0.2309], ["H", 0.2815, 0.8751, 0.2438], ["H", 0.458, 0.0467, 0.2129], ["H", 0.8406, 0.0608, 0.2221], ["H", 0.362, 0.1614, 0.8996], ["H", 0.9271, 0.697, 0.9085], ["H", 0.8256, 0.5798, 0.8723], ["H", 0.6922, 0.9309, 0.8564]]}, "structure_after_r2scan": {"lattice_angstrom": [[10.97, 0.0, 0.0], [-5.485, 9.5, 0.0], [0.0, 0.0, 26.127]], "sites_fractional": [["W", 0.2223, 0.7507, 0.048], ["S", 0.8894, 0.4188, 0.989], ["S", 0.8899, 0.418, 0.1091], ["W", 0.3909, 0.0852, 0.0485], ["S", 0.0541, 0.7512, 0.9889], ["S", 0.0573, 0.7522, 0.109], ["W", 0.2231, 0.2524, 0.0487], ["S", 0.89, 0.9187, 0.9889], ["S", 0.8891, 0.9181, 0.1091], ["W", 0.3893, 0.5857, 0.0477], ["S", 0.0563, 0.2516, 0.9887], ["S", 0.0564, 0.2517, 0.109], ["W", 0.5565, 0.9174, 0.0475], ["S", 0.2216, 0.5841, 0.9879], ["S", 0.2235, 0.5855, 0.1083], ["W", 0.5557, 0.4179, 0.0496], ["S", 0.2229, 0.085, 0.9889], ["S", 0.2254, 0.0864, 0.1081], ["W", 0.7229, 0.7516, 0.0488], ["S", 0.3901, 0.4178, 0.9884], ["S", 0.389, 0.4212, 0.1082], ["W", 0.89, 0.085, 0.0488], ["S", 0.5574, 0.7512, 0.9876], ["S", 0.5555, 0.7515, 0.1082], ["W", 0.7231, 0.2518, 0.0489], ["S", 0.3888, 0.9181, 0.9882], ["S", 0.3907, 0.9165, 0.1073], ["W", 0.8892, 0.5848, 0.0495], ["S", 0.5575, 0.2534, 0.9893], ["S", 0.5564, 0.2508, 0.1092], ["W", 0.056, 0.9186, 0.0492], ["S", 0.7217, 0.5831, 0.9896], ["S", 0.7223, 0.5852, 0.1095], ["W", 0.0563, 0.4183, 0.0487], ["S", 0.7241, 0.0861, 0.9884], ["S", 0.7219, 0.0835, 0.1084], ["Sn", 0.0873, 0.1562, 0.6312], ["Sn", 0.2597, 0.1817, 0.3516], ["O", 0.5189, 0.5277, 0.3266], ["Sn", 0.9266, 0.4226, 0.4882], ["O", 0.9825, 0.9459, 0.7834], ["O", 0.7332, 0.5906, 0.5052], ["O", 0.5657, 0.0887, 0.5748], ["Sn", 0.4059, 0.756, 0.6947], ["O", 0.3046, 0.0411, 0.7832], ["Sn", 0.7595, 0.857, 0.7678], ["O", 0.776, 0.7983, 0.6917], ["Sn", 0.108, 0.7266, 0.5726], ["O", 0.782, 0.0491, 0.7681], ["Sn", 0.6444, 0.0107, 0.514], ["O", 0.0997, 0.2099, 0.7784], ["Sn", 0.3057, 0.6223, 0.5119], ["O", 0.597, 0.6151, 0.4309], ["O", 0.0146, 0.6138, 0.8187], ["O", 0.4888, 0.959, 0.8127], ["O", 0.6432, 0.2584, 0.7601], ["O", 0.3961, 0.7009, 0.355], ["O", 0.7791, 0.5525, 0.3545], ["O", 0.3434, 0.5669, 0.2407], ["Sn", 0.6359, 0.7124, 0.5051], ["Sn", 0.2844, 0.1369, 0.2308], ["O", 0.3496, 0.7664, 0.8799], ["O", 0.5034, 0.8021, 0.5134], ["O", 0.789, 0.2192, 0.6787], ["O", 0.7909, 0.6873, 0.7776], ["O", 0.8263, 0.0757, 0.3794], ["O", 0.283, 0.2813, 0.2849], ["Sn", 0.7659, 0.5593, 0.5798], ["O", 0.7609, 0.027, 0.5773], ["O", 0.4359, 0.1143, 0.892], ["O", 0.2125, 0.7383, 0.5014], ["Sn", 0.1335, 0.3173, 0.4503], ["O", 0.2681, 0.0225, 0.4643], ["O", 0.2514, 0.2716, 0.499], ["Sn", 0.4224, 0.5522, 0.3862], ["Sn", 0.4083, 0.3553, 0.5491], ["O", 0.0889, 0.0434, 0.2086], ["O", 0.4388, 0.2377, 0.3871], ["O", 0.2842, 0.3501, 0.6138], ["O", 0.017, 0.0448, 0.5701], ["Sn", 0.4034, 0.0586, 0.6197], ["Sn", 0.9871, 0.7767, 0.814], ["O", 0.9376, 0.5425, 0.5498], ["Sn", 0.7383, 0.8816, 0.6293], ["O", 0.6714, 0.1464, 0.3285], ["Sn", 0.747, 0.6688, 0.3055], ["O", 0.6525, 0.8027, 0.8406], ["O", 0.0111, 0.3068, 0.6025], ["O", 0.2755, 0.044, 0.3019], ["O", 0.1323, 0.8889, 0.8669], ["O", 0.4432, 0.9647, 0.6893], ["O", 0.656, 0.5037, 0.6942], ["Sn", 0.1818, 0.469, 0.6359], ["O", 0.3416, 0.9984, 0.2063], ["O", 0.232, 0.6177, 0.583], ["O", 0.9138, 0.7866, 0.4276], ["O", 0.4374, 0.3183, 0.2046], ["O", 0.8549, 0.7364, 0.8824], ["O", 0.7478, 0.3766, 0.6142], ["O", 0.2322, 0.7837, 0.272], ["O", 0.5868, 0.0736, 0.4477], ["O", 0.1824, 0.6235, 0.6777], ["Sn", 0.1137, 0.8554, 0.3217], ["Sn", 0.0824, 0.6045, 0.7492], ["O", 0.551, 0.7782, 0.7499], ["O", 0.5346, 0.3172, 0.5067], ["O", 0.107, 0.4273, 0.5076], ["Sn", 0.2474, 0.4115, 0.7607], ["O", 0.9528, 0.3225, 0.4256], ["Sn", 0.7546, 0.2112, 0.3958], ["Sn", 0.3811, 0.7289, 0.2827], ["Sn", 0.9298, 0.204, 0.7296], ["O", 0.8926, 0.5103, 0.7111], ["Sn", 0.1081, 0.7963, 0.4509], ["Sn", 0.1457, 0.0576, 0.5162], ["O", 0.3514, 0.3099, 0.7369], ["O", 0.5614, 0.891, 0.2644], ["O", 0.4866, 0.2269, 0.6676], ["O", 0.5334, 0.8018, 0.6363], ["Sn", 0.4489, 0.4655, 0.2525], ["Sn", 0.8883, 0.9484, 0.4091], ["O", 0.6513, 0.607, 0.2395], ["O", 0.362, 0.5315, 0.8162], ["O", 0.0538, 0.8413, 0.5217], ["O", 0.2941, 0.5403, 0.4421], ["Sn", 0.7243, 0.9971, 0.3098], ["O", 0.9466, 0.7685, 0.2808], ["Sn", 0.4753, 0.1792, 0.4527], ["O", 0.754, 0.8374, 0.3423], ["O", 0.7988, 0.2347, 0.5206], ["O", 0.9272, 0.6914, 0.6252], ["Sn", 0.4527, 0.4056, 0.6718], ["O", 0.3632, 0.5358, 0.6904], ["O", 0.0341, 0.0989, 0.4565], ["Sn", 0.4414, 0.7398, 0.8184], ["O", 0.2437, 0.3397, 0.3851], ["Sn", 0.8629, 0.678, 0.7021], ["O", 0.5574, 0.4622, 0.6017], ["O", 0.0556, 0.4103, 0.7609], ["O", 0.116, 0.3045, 0.688], ["O", 0.0581, 0.7797, 0.7349], ["O", 0.8823, 0.0787, 0.261], ["O", 0.1819, 0.8055, 0.3821], ["O", 0.1734, 0.0687, 0.6749], ["O", 0.0692, 0.007, 0.3618], ["Sn", 0.4862, 0.071, 0.7547], ["Sn", 0.7046, 0.3459, 0.692], ["Sn", 0.7645, 0.5654, 0.4281], ["O", 0.9587, 0.5855, 0.4451], ["O", 0.2952, 0.7213, 0.763], ["O", 0.7469, 0.9092, 0.4722], ["Sn", 0.7994, 0.2248, 0.5992], ["O", 0.4419, 0.5496, 0.5288], ["Sn", 0.3255, 0.9285, 0.8607], ["O", 0.715, 0.3497, 0.4348], ["O", 0.247, 0.8688, 0.6159], ["O", 0.3136, 0.1411, 0.5717], ["O", 0.8984, 0.0572, 0.6672], ["Sn", 0.1715, 0.0878, 0.7498], ["O", 0.73, 0.7453, 0.5761], ["H", 0.0256, 0.0537, 0.2324], ["H", 0.2693, 0.8582, 0.2445], ["H", 0.4419, 0.0362, 0.2103], ["H", 0.8568, 0.1076, 0.2298], ["H", 0.3751, 0.1527, 0.8988], ["H", 0.9143, 0.7327, 0.9094], ["H", 0.7676, 0.6466, 0.8814], ["H", 0.6921, 0.8767, 0.8661]]}, "definitions": "The barrier for holes is the channel's valence edge less the insulator's, and that for electrons is the insulator's conduction edge less the channel's. By our own rule, the glass's valence edge passes over one filled level for every 20 anions, which in oxides usually puts it 0.2 to 0.7 eV under the highest, and with nitrogen can put it further. Its conduction edge passes over up to as many empty levels that are spread over fewer than ten atoms.", "run_times": ["r²SCAN and HSE06 on the channel in our DFT code, 2 runs (3 to 12 atoms): 22 to 28 s each on 16 vCPUs (AMD EPYC, Intel Xeon).", "melt, quench and vibrations of the glass with PET-MAD, 6 runs (111 atoms): 838 to 2,584 s each on 4 vCPUs (AMD EPYC, Intel Xeon).", "r²SCAN relaxation of the glass in our DFT code, 6 runs (111 atoms): 96 to 337 s each on 16 vCPUs (AMD EPYC).", "levels of the glass in our DFT code, once with HSE06 and twice with dielectric-dependent PBE0, 6 runs (111 atoms): 281 to 1,157 s each on 16 vCPUs (AMD EPYC, Intel Xeon).", "melt and quench of the film with PET-MAD, 16 runs (132 atoms): 1,699 to 2,839 s each on 4 vCPUs (AMD EPYC).", "relaxation of the sheet on the film with PET-MAD and D3, 16 runs (168 atoms): 513 to 795 s each on 4 vCPUs (AMD EPYC).", "r²SCAN+rVV10 relaxation of the stack in our DFT code, 16 runs (168 atoms): 69 to 155 s each on 16 vCPUs (AMD EPYC, Intel Xeon)."]}